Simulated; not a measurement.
{"formula": "Ba3Pt4Al4", "space_group": "Cmcm", "property": "surface energy and work function", "of": {"face": "(0 0 1)", "termination": "half a plane of Ba, with Pt at 0.88 Å beneath it as cut"}, "method": {"name": "r²SCAN on a slab", "program": "dft", "known_error": "In our r²SCAN tests, work functions were 0.2 eV too low on average and up to 0.7 (37 faces of 16 crystals), and five elements' mean surface energies within 21% of measurement; compounds' are untested."}, "notes": ["The surface stress is rough: in our test on one face of a metal, it went from 0.8 to 1.9 N/m with the mesh and the thickness.", "The cut leaves half of one plane on each side, and a face that ends in a whole plane can have very different values.", "The cut breaks 18.3 Ba–Pt (3.44 to 4.06 Å), 9.1 Ba–Al (3.49 to 3.56 Å), 9.1 Ba–Ba (3.82 to 4.14 Å) and 4.6 Pt–Al (2.49 Å) bonds per nm², for the two new faces together.", "The slab is bare and stoichiometric. A learned potential (PET-OMat) chose its cut and starting positions, from which r²SCAN relaxed it. A reconstruction may have been missed, and no other thickness was tried.", "The values leave out spin–orbit coupling."], "structure": {"cell": {"a": 10.707, "b": 8.179, "c": 12.011}, "sites": [["Ba", "4c", 0, 0.0085, 0.25], ["Ba", "8e", 0.22, 0, 0], ["Pt", "8f", 0, 0.3113, 0.5735], ["Pt", "8g", 0.189, 0.3322, 0.25], ["Al", "8f", 0, 0.385, 0.1273], ["Al", "8g", 0.1328, 0.6333, 0.25]], "relaxed_in": "r²SCAN", "starting_structure": "a calculated one from the Materials Project", "slab": {"atoms": 22, "thickness_A": 12.0, "surface_cell": {"a": 6.74, "b": 6.74, "gamma": 105.3}}}, "values": {"surface_energy_J_per_m2": 0.88, "work_function_eV": 2.16, "tensile_surface_stress_averaged_over_directions_N_per_m": -0.1, "outer_atoms_move_out_from_slab_middle_A": {"Ba": -0.19}}, "ground_state": {"method": "r²SCAN", "program": "dft", "energy_above_hull_meV_per_atom": 16, "magnetic_order": "none"}, "notes_on_the_results": {"notes": ["Another cut of this face gives 0.87 J/m², as the mean of its two sides."]}, "run_times": {"this_property": ["The learned potential PET-OMat, first guess at the structure, which DFT may not use (22 atoms): 9 s on 4 vCPUs (AMD EPYC).", "The learned potential PET-OMat, screening and relaxations of candidate slabs, 3 runs (at most 112 atoms): from 93 s (1 face) to 6.5 min (13 faces) on 16 vCPUs (AMD EPYC), summing to 10 min.", "r²SCAN relaxation in a fixed cell, 4 runs (cell with vacuum): from 33 s (22 atoms, 36 k-points, 5 steps) to 80 s (44 atoms, 18 k-points, 6 steps) on 16 vCPUs (AMD EPYC), summing to 3.5 min.", "r²SCAN single point, 7 runs: from 34 s (22 atoms, 81 k-points, cell with vacuum) to 52 s (22 atoms, 455 k-points) on 16 vCPUs (AMD EPYC), summing to 4.9 min.", "Together these used 5.0 vCPU-hours.", "These runs were for 4 cuts of its faces together."]}}